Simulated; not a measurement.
{"formula": "FrCoTiOF5", "space_group": "Imma", "property": "Bader charges", "method": {"name": "r²SCAN+U (U = 2.3 eV on Co and 1.4 eV on Ti), with Bader's analysis of the density", "program": "our DFT code", "known_error": "In our tests on over 100 crystals, our DFT code's and VASP's mean charges of an element differed by 0.01 e in the median, and by about 0.3 e at most, in perchlorates, where our DFT code's match a calculation with all the electrons."}, "notes": ["A Bader charge is not an oxidation state: in a salt it's usually smaller, and in an alloy it also counts how the atoms share the space.", "Our own script averages the atoms' charges, and gives any maximum of the density on a bond between two like atoms of a non-metal or metalloid to those atoms.", "The values leave out spin–orbit coupling.", "The remaining notes are on the crystal's structure and ground state.", "Nearly all the compounds of Fr from which the hull is built are copies of like elements' compounds, so a missing competing phase is likelier than usual.", "In our tests on five chlorides and bromides, the gap in r²SCAN with a U was up to 1.5 eV too narrow. We have tested no fluoride, whose gap may be several eV too narrow.", "r²SCAN+U can choose the wrong magnetic order, or give one to a crystal that really has none."], "values": {"mean_charges_e": {"Fr": 0.96, "Co": 1.57, "Ti": 2.5, "O": -1.16, "F": -0.77}, "mean_basin_volumes_Å3": {"Fr": 40.2, "Co": 9.1, "Ti": 6.7, "O": 15.1, "F": 14.1}}, "structure": {"cell": {"a": 7.257, "b": 7.466, "c": 10.472}, "sites": [["Fr", "4e", 0, 0.25, 0.6155], ["Co", "4a", 0, 0, 0], ["Ti", "4c", 0.25, 0.25, 0.25], ["O", "4e", 0, 0.25, 0.2889], ["F", "4e", 0, 0.25, 0.9291], ["F", "16j", 0.2107, 0.0659, 0.1224]], "relaxed_in": "r²SCAN+U (U = 2.3 eV on Co and 1.4 eV on Ti)", "starting_structure": "a guess, made by putting other elements into another crystal's structure, with its cell estimated from like compounds, by learned potentials and a fit to DFT's volumes"}, "ground_state": {"method": "r²SCAN+U", "program": "our DFT code", "energy_above_hull_meV_per_atom": 17, "magnetic_order": "antiferromagnetic"}, "run_times": {"this_property": ["Our DFT code, r²SCAN+U single point with Bader charges (36 atoms, 72 k-points, spin-polarised): 74 s on 16 vCPUs (Intel Xeon)."]}}